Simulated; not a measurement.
{"step": "Ni(CH2CHCH2)(Cp)* → Ni(cyclo[CCHCHCHCH])(CH2CHCH2)* + H*", "covered_by": "N(CH3)2*, 3 in the cell, or 2.9 a nm²", "abbreviations": {"Cp": "cyclopentadienyl, C5H5"}, "face": "δ-Ni₂Si(100)", "about": "Part of a network of reactions for the thermal atomic layer deposition of Ni2Si on itself. The slab was cut from the crystal at rev-vdW-DF2's lattice (a = 5.016, b = 3.715, c = 7.040 Å), and is 6.9 Å thick, with its lowest 44% of atoms held and Ni outermost. In rev-vdW-DF2 it had the lowest surface energy, by only 1 to 3%, of 57 endings of 9 low-index faces that aren't polar, each in its smallest cell, at chemical potentials midway between those of the film's equilibria with its two neighbouring solids. In rev-vdW-DF2's tests of this slab with Cl, CO and an adatom, a finer k-mesh than the energies' moved an energy of adsorption by up to 0.007 eV (0.5%), a wider cell (where the site was the same) by 0.009 eV (0.7%), and more held layers by 0.07 eV (5.0%), where the percentages are of those energies' mean size. The film is taken to be this form of the crystal, though it may grow in another, or be amorphous.", "method": "Plane-wave PAW DFT in our DFT code. rev-vdW-DF2 made the structures and vibrations, from starts that learned potentials proposed, and r²SCAN+rVV10, optB88-vdW and RPBE are single points on those structures. optB88-vdW is close kin to rev-vdW-DF2, so their agreement shows little. RPBE has no dispersion, so it binds large fragments too weakly, to the slab and to each other. A star marks what is adsorbed. Energies are electronic, with no zero-point energy unless they say so. PET-MAD ran with D3 dispersion. The slab is Ni48Si24, with its lowest 32 atoms held, in a cell of 1.05 nm² by 25 Å, with a dipole correction. Its k-mesh is 2×2 shifted for structures and 3×3 for energies, which are extrapolated from a Gaussian smearing of 0.2 eV. Each energy had a search for lower electronic states. rev-vdW-DF2's also tested for a magnet, and the other methods have spin only where it found one. In a bond or a structure the slab's atoms are marked (s) and the layer's (l), and z is from the slab's highest atom under the layer alone. Atoms count as bonded within 1.22 times the sum of their covalent radii plus 0.1 Å, and hollows of different stacking aren't told apart. Wavenumbers are with the slab held still, so by the reduced mass the stretch of a bond to one of its atoms is too low, by up to about half where that atom is much the lighter. The layer is held still too, so the stretch of a heavy atom's bond to one of its light atoms can be several times too low. The layer's copies are spectators, and whatever the equation names is added to them. Every structure has that same count, which stay whole on the slab but are arranged anew, and its energy is taken against the layer alone, as its own search arranged it, which needn't be the lowest way. What is added can squeeze the spectators into the rest of a small cell, which can cost more than on a wide face at this coverage. Only a metal atom that is added, bare or in a complex, may bond to spectators, and not if one of its ligands is their like. Any other bond to one counts as another species, and so as another step. Whether such a layer would form, or last at a process's temperature, isn't tested here. Each reactant and product is at its lowest found, in a cell of its own with the whole layer. But Ni(CH2CHCH2)(Cp)* was sought by landing the free molecule, so a lower form may lie behind a barrier. A path may pass through such a form, and the values still count from the given one.", "the_layer_alone_in_rev-vdW-DF2": {"copies_by_their_bonds": {"N to 1 Ni and 1 Si": 3}, "it_rebuilds_the_face": "It moves atoms of the slab by up to about 0.8 Å."}, "search": "The learned potential PET-MAD began 18 scans and 40 guesses with the bonds half made, tried tops in 64 further arrangements of the spectators, and refined the lowest. DFT tried 2 of its lowest paths, and a lower one may exist. Moves between sites, of the spectators too, are taken to be faster than the step.", "known_errors": ["Against 15 barriers of small molecules on Ru, Rh, Ir and NiAl, derived from measurements (three are those of functionals that match molecular beams, one of them RPBE), the mean absolute error was 0.41 eV (46% of the mean size) in rev-vdW-DF2, 0.50 (55%) in r²SCAN+rVV10, 0.35 (39%) in optB88-vdW and 0.16 (18%) in RPBE. On average rev-vdW-DF2 put the 7 from the gas 0.56 eV (77%) too low, the 5 splittings on the surface 0.29 eV (31%) too low and the 3 recombinations 0.28 eV (22%) too high. In rev-vdW-DF2, 29 differences between them of over 0.2 eV (0.87 on average) were 58% off, and 86% had the right sign. So rev-vdW-DF2 missed our pass mark (0.2 eV and 25%, with differences under 50% off and 85% right in sign). RPBE met it. Trends between faces are barely tested. No measured case had a halogen, a precursor or a large ligand, or was on Mo or a silicide.", "In all 26 whole reactions that were checked against tabulated enthalpies (of metal halides, carbonyls and RuO₄), all four methods put the way from the gaseous precursor to the film too far uphill, by a mean 1.6 to 1.9 eV a molecule (47% to 57% of the mean size). Their spread doesn't show this error, and how it's shared among the steps is unknown.", "That check is of clean faces. Among spectators only two values were checked, water's binding among O on Ru and CO's barrier to burning among O on Rh (with 0.44 of a layer, against the measured 0.5), and the mean absolute error was 0.18 eV (20% of the mean size) in rev-vdW-DF2, 0.33 (37%) in r²SCAN+rVV10, 0.18 (21%) in optB88-vdW and 0.27 (30%) in RPBE. These are too few for a pass.", "A lower arrangement may exist. A fragment that is no step's reactant has seldom had such a start.", "Of 161 random states and tops on covered faces, a search twice as long from another seed found one lower by over 0.1 eV for 29 (18%), by 1.12 eV at most, and only a higher one for 25. It found one for 1 of the 2 that had none.", "In 14 random cases with no spin in the narrower cells, VASP's r²SCAN+rVV10 gave the saddles' heights over their two ends within 0.008 eV of this program's on average (1.0% of their mean size), and 0.04 eV at worst."], "outcome": "The top is a saddle that was converged on DFT's forces, with a negative curvature along its mode. DFT relaxations from its two sides gave the structures before and after it. Those could stop at 0.05 eV/Å, so either may be a shelf and no true minimum.", "top_above_the_reactants_eV": {"covered": {"rev-vdW-DF2": 0.93, "r²SCAN+rVV10": 0.88, "optB88-vdW": 0.89, "RPBE": 0.45, "range": "0.48 eV, 61% of their mean size (0.05 eV without RPBE)"}, "clean": {"rev-vdW-DF2": 1.43, "r²SCAN+rVV10": 1.39, "optB88-vdW": 1.5, "RPBE": 1.56}}, "top_above_the_free_molecule_eV": {"covered": {"rev-vdW-DF2": -0.4, "r²SCAN+rVV10": -0.72, "optB88-vdW": -0.32, "RPBE": 1.94, "range": "2.66 eV, 315% of their mean size (0.40 eV without RPBE)", "signs": "differ, but only by RPBE's"}, "clean": {"rev-vdW-DF2": -1.83, "r²SCAN+rVV10": -2.17, "optB88-vdW": -1.6, "RPBE": 0.26}}, "rise_of_the_top_from_the_clean_face_eV": {"rev-vdW-DF2": 1.42, "r²SCAN+rVV10": 1.45, "optB88-vdW": 1.29, "RPBE": 1.68, "range": "0.39 eV, 27% of their mean size (0.16 eV without RPBE)", "signs": "agree"}, "entrance": "PET-MAD pressed the molecule through the layer onto the slab and lifted it off in several ways, and DFT relaxed only the highest point of the lowest one or two, with the height of its centre held and springs that keep its bonds from stretching far, which can raise it. A point whose layer then moved by over 0.8 Å is passed over, so the easiest way in may be lower. It lay 5.7 Å from the slab, and at -0.21 eV against the free molecule in rev-vdW-DF2. So no clear barrier over the gas was seen, but the potential may hide one further in. The layer moved by up to 0.3 Å in that relaxation, so a point further in may lie higher.", "rates": {"about": "By transition-state theory, at kT/h over the highest in free energy of the top and the two sides, with no tunnelling, diffusion or count of equivalent paths. Where two fragments meet, a constant is per site, and is to be multiplied by both coverages. The adsorbate's atoms vibrate harmonically on a rigid slab, with imaginary modes and those under 50 cm⁻¹ raised to that, which understates the entropy of what is loosely bound. They leave out the layer's own vibrations and the entropy of its arrangements. The products apart have no energy here, so no rise to them is counted.", "°C": [200, 300, 400], "forward": {"rev-vdW-DF2_zero_point_change_to_the_top_eV": -0.2, "rev-vdW-DF2_prefactor_over_the_top_at_300_°C_per_s": "7.9e+13", "log10_rate_constant_per_s": {"rev-vdW-DF2": [6.0, 7.5, 8.5], "r²SCAN+rVV10": [6.5, 7.9, 8.9], "optB88-vdW": [6.4, 7.8, 8.8], "RPBE": [11.1, 11.7, 12.1], "range": [5.1, 4.2, 3.6], "range_without_RPBE": [0.5, 0.4, 0.4]}}, "from_the_gas": {"about": "Of an ideal gas that is trapped at every collision, and then either leaves or takes this step, on 15 sites a nm². It assumes a free way to where the path begins, which may be a ready hole in the layer, so the real chance may be orders of magnitude lower.", "collisions_per_site_and_s_at_10_Pa": [6300.0, 5700.0, 5300.0], "log10_chance_per_collision_if_the_way_in_is_free": {"rev-vdW-DF2": [-0.3, -0.9, -1.4], "r²SCAN+rVV10": [0.0, 0.0, 0.0], "optB88-vdW": [-0.9, -1.6, -2.0], "RPBE": [-24.9, -21.4, -19.0], "range": [24.9, 21.4, 19.0], "range_without_RPBE": [0.9, 1.6, 2.0]}}}, "in_rev-vdW-DF2": {"apart": {"Ni(CH2CHCH2)(Cp)*": "Ni to 4 Ni and 2 Si; C to 2 Ni; C to 1 Ni (×5)"}, "along_the_path": {"before": {"eV_against_the_top_on_the_structures_mesh": -0.76, "parting_C10–H11_Å": 1.14, "bonded": "Ni to 3 Ni and 1 Si; C to 1 Ni (×3); H to 1 Ni"}, "top": {"eV_against_the_top_on_the_structures_mesh": 0.0, "parting_C10–H11_Å": 1.99, "bonded": "Ni to 3 Ni and 1 Si; C to 1 Ni (×3); H to 1 Ni"}, "after": {"eV_against_the_top_on_the_structures_mesh": -0.07, "parting_C10–H11_Å": 2.54, "bonded": "Ni to 3 Ni and 1 Si; C to 1 Ni (×3); H to 2 Ni"}}, "at_the_top": {"bonds_to_the_slab_Å": {"Ni1–Si(s)": [2.24], "Ni1–Ni(s)": [2.46, 2.5, 2.54], "C2–Ni(s)": [2.23], "C7–Ni(s)": [1.99], "C10–Ni(s)": [1.92], "H11–Ni(s)": [1.52]}, "own_bonds_Å": {"Ni1–C2": 2.02, "Ni1–C5": 2.03, "C2–C5": 1.43, "C5–C7": 1.44, "Ni1–C10": 1.97, "C10–C12": 1.45, "C12–C14": 1.38, "C14–C16": 1.44, "C10–C18": 1.46, "C16–C18": 1.39}, "bader_charge_e": -0.73, "bader_charges_e": {"Ni1": 0.23, "C2": -0.22, "C5": -0.09, "C7": -0.18, "C10": -0.3, "C12": -0.06, "C14": -0.07, "C16": -0.07, "C18": -0.11}, "work_function_eV": {"the_layer_alone": 3.64, "with_it": 4.11}, "wavenumbers_cm-1": "364i 62 85 106 149 157 185 192 200 211 213 241 333 389 397 410 428 503 566 613 662 688 703 722 792 823 832 853 862 922 945 962 972 984 1020 1043 1106 1118 1163 1164 1252 1317 1345 1371 1401 1421 1452 1619 2714 2867 3005 3064 3097 3105 3112 3144 3165", "to_the_nearest_spectators_Å": ["H4–H(l) 1.91", "H8–H(l) 2.03", "H9–N(l) 2.06"], "structure_Å": "Ni1 0.00 0.00 1.00; C2 1.80 -0.38 1.85; H3 2.70 -0.87 1.40; H4 2.03 0.53 2.40; C5 0.80 -1.25 2.38; H6 0.23 -0.92 3.26; C7 0.63 -2.60 1.91; H8 -0.18 -3.14 2.41; H9 1.54 -3.21 1.76; C10 -1.75 0.35 1.84; H11 -2.90 1.52 0.72; C12 -2.33 -0.59 2.79; H13 -2.89 -1.48 2.51; C14 -2.04 -0.17 4.07; H15 -2.31 -0.68 4.99; C16 -1.27 1.05 3.99; H17 -0.88 1.60 4.85; C18 -1.13 1.39 2.65; H19 -0.65 2.29 2.27; Si(s) 0.00 -0.05 -1.24; Ni(s) 2.10 -0.40 -0.37; Ni(s) -2.21 0.39 -0.03; Ni(s) 0.41 -2.25 -0.03; H(l) 3.12 2.03 2.86; H(l) -0.62 -5.12 2.51; N(l) 3.12 -4.51 1.89"}}, "notes": ["Ni(CH2CHCH2)(Cp)* is bound differently on the clean face (Ni to 3 Ni and 2 Si; C to 2 Ni; C to 1 Ni (×5)), so the two faces' values are of unlike states.", "In RPBE the reactant lies above the free molecule at this structure, so barriers and rates from that state mean little there."], "doubts": ["Some of these results are doubtful; see the notes after them."], "notes_on_the_results": {"doubts": ["Ni(CH2CHCH2)(Cp)* has a ring that lies on the surface, and holds its Ni by only one carbon, so it's well on the way to splitting.", "Ni(CH2CHCH2)(Cp)* on the clean face has a ring that lies on the slab, and holds its Ni by only one carbon, so it's well on the way to splitting."]}, "run_times": ["a search for a fragment's layers with the learned potential PET-MAD (144 atoms): 4,009 s on 16 vCPUs (AMD EPYC).", "anneals by molecular dynamics, and relaxations with a learned potential, and not DFT (99 atoms): 68 s on one shared H100.", "relaxations with a learned potential, and not DFT (99 atoms): 1 s on one shared H100.", "rev-vdW-DF2 relaxation of a slab in our DFT code, 5 runs (99 atoms): 47 to 96 s each on 16 vCPUs (AMD EPYC).", "rev-vdW-DF2 single point on a slab in our DFT code, with a search for lower electronic states, 3 runs (99 to 118 atoms): 27 to 378 s each on 16 vCPUs (AMD EPYC).", "a search for a fragment's poses with the learned potential PET-MAD (91 atoms): 1,487 s on 16 vCPUs (AMD EPYC).", "a search for a step's saddles with the learned potential PET-MAD, 2 runs (91 to 118 atoms): 1,383 to 2,144 s each on 16 vCPUs (AMD EPYC, Intel Xeon).", "a search for a fragment's poses among spectators with the learned potential PET-MAD (118 atoms): 2,379 s on 16 vCPUs (AMD EPYC).", "rev-vdW-DF2 search for a saddle and its ends in our DFT code, with the learned potential PET-MAD choosing the steps (118 atoms): 828 s on 16 vCPUs (Intel Xeon).", "r²SCAN+rVV10 single point on a slab in our DFT code, with a search for lower electronic states, 2 runs (99 to 118 atoms): 137 to 156 s each on 16 vCPUs (AMD EPYC).", "optB88-vdW single point on a slab in our DFT code, with a search for lower electronic states, 2 runs (99 to 118 atoms): 55 to 75 s each on 16 vCPUs (AMD EPYC).", "RPBE single point on a slab in our DFT code, with a search for lower electronic states, 2 runs (99 to 118 atoms): 34 to 93 s each on 16 vCPUs (AMD EPYC, Intel Xeon).", "rev-vdW-DF2 force constants of an adsorbate by finite differences in our DFT code, 4 runs (118 atoms): 485 to 1,554 s each on 16 vCPUs (Intel Xeon)."]}